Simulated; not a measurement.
{"formula": "Ba3Ir2O9", "space_group": "R-3c", "property": "phonon spectrum", "method": {"name": "harmonic phonons by finite displacements in r²SCAN", "program": "The DFT code for the forces and phonopy 4.13 for the interpolation, with our own scripts for the force constants and sums", "known_error": "In our tests of r²SCAN on magnetic insulators, mostly with a U, the highest optical frequency at Γ, without any longitudinal shift, was typically 1% from the measured one and at worst 35% (17 crystals), and the entropy, which lacks the spins' part, up to 22% too low (4)."}, "notes": ["The force constants are from frozen waves at 4 distinct wavevectors, on a superlattice that is at least 14 Å across.", "The LO–TO splitting is from Born charges and ε∞ found by perturbation theory with PBEsol+U, on the crystal as relaxed in PBEsol+U, with a U of 2.5 eV on Ir, so the longitudinal modes and the highest frequency are less sure than the rest.", "The sums over the modes are given whether or not the crystal survives to each temperature, and leave out anharmonicity, thermal expansion and the spins' part.", "An instability between the calculated wavevectors could be missed, as could a weak one to a uniform strain.", "The Debye temperature is that of a Debye spectrum with the same mean frequency, and can lie far from the usual one, which rests on the sound waves.", "The dispersion's lines are in the reciprocal axes of the conventional cell, and run from Γ up to the wave that doubles the primitive cell. A point with * is interpolated, which is least sure for the lowest branches, and can make a real mode imaginary. At ζ = 0 the longitudinal modes have their shift for that direction.", "Wavevectors q are in the reciprocal axes of the conventional cell.", "The values leave out spin–orbit coupling.", "The remaining notes are on the crystal's structure and ground state.", "With spin–orbit coupling a gap in r²SCAN is usually too narrow, so it needn't be nearer the real one than the gap without.", "The magnetic orders were compared without spin–orbit coupling, which is strong on Ir, and can change which is lowest.", "r²SCAN can choose the wrong magnetic order, or give one to a crystal that really has none."], "caution": "The crystal's structure or ground state is in some doubt; see the notes after the results.", "structure": {"cell": {"a": 10.042, "c": 14.025}, "sites": [["Ba", "18e", 0.3361, 0, 0.25], ["Ir", "12c", 0, 0, 0.1498], ["O", "18e", 0.852, 0, 0.25], ["O", "36f", 0.0013, 0.1635, 0.4127]], "relaxed_in": "r²SCAN", "starting_structure": "a calculated one from the Alexandria database"}, "values": {"has_imaginary_modes": false, "highest_frequency_cm-1": 755, "optical_frequencies_at_gamma_cm-1": [60, 60, 64, 64, 74, 74, 82, 82, 89, 90, 92, 92, 94, 105, 105, 112, 114, 114, 114, 116, 116, 122, 122, 122, 132, 132, 175, 183, 195, 223, 223, 228, 228, 228, 249, 249, 250, 256, 256, 279, 293, 293, 296, 300, 300, 307, 307, 318, 318, 319, 322, 327, 336, 401, 401, 404, 404, 459, 459, 461, 461, 488, 497, 497, 502, 506, 506, 534, 549, 678, 678, 688, 688, 689, 708, 708, 708, 711, 711, 729, 754], "frequencies_at_zone_boundary_cm-1": {"q = (0, 1/2, 1)": [36, 53, 59, 59, 59, 66, 66, 71, 75, 76, 81, 82, 86, 88, 90, 93, 98, 102, 103, 117, 117, 118, 121, 123, 125, 125, 132, 140, 155, 163, 187, 196, 215, 223, 227, 229, 233, 235, 242, 249, 253, 254, 280, 293, 298, 300, 300, 301, 307, 310, 315, 319, 327, 328, 336, 338, 397, 401, 404, 405, 455, 457, 461, 461, 492, 493, 502, 506, 508, 533, 537, 546, 672, 680, 689, 690, 690, 707, 708, 709, 719, 735, 746, 750], "q = (1/2, 0, 1/2)": [44, 44, 50, 50, 60, 60, 74, 74, 79, 79, 81, 81, 88, 88, 95, 95, 97, 97, 104, 104, 118, 118, 120, 120, 128, 128, 141, 141, 151, 151, 190, 190, 226, 226, 228, 228, 234, 234, 250, 250, 253, 253, 288, 288, 294, 294, 302, 302, 310, 310, 317, 317, 326, 326, 335, 335, 403, 403, 404, 404, 457, 457, 463, 463, 496, 496, 503, 503, 518, 518, 540, 540, 680, 680, 688, 688, 698, 698, 705, 705, 729, 729, 745, 745], "q = (0, 0, 3/2)": [57, 57, 64, 64, 64, 64, 74, 74, 74, 74, 79, 79, 86, 86, 86, 86, 88, 88, 114, 114, 114, 114, 122, 122, 122, 122, 136, 136, 165, 165, 192, 192, 215, 215, 228, 228, 228, 228, 249, 249, 249, 249, 297, 297, 297, 297, 299, 299, 313, 313, 313, 313, 322, 322, 338, 338, 402, 402, 402, 402, 458, 458, 458, 458, 504, 504, 504, 504, 506, 506, 551, 551, 677, 677, 677, 677, 711, 711, 725, 725, 725, 725, 735, 735]}, "dispersion_cm-1": {"(ζ, 0, 0)": {"ζ = 0": [0, 0, 0, 60, 60, 64, 64, 74, 75, 82, 82, 89, 90, 92, 92, 94, 105, 105, 112, 114, 115, 116, 116, 122, 122, 122, 132, 132, 158, 175, 183, 195, 223, 223, 228, 228, 236, 249, 249, 250, 256, 256, 279, 293, 293, 296, 300, 300, 307, 307, 318, 319, 322, 322, 327, 336, 401, 404, 404, 410, 459, 459, 461, 461, 488, 497, 502, 507, 507, 515, 534, 549, 678, 678, 688, 689, 707, 708, 708, 708, 711, 729, 729, 754], "ζ = 3/4*": [34, 48, 49, 61, 63, 67, 70, 71, 75, 81, 82, 82, 85, 86, 92, 93, 95, 102, 105, 115, 115, 116, 120, 121, 125, 126, 129, 147, 154, 159, 187, 196, 217, 225, 225, 230, 232, 234, 245, 246, 253, 254, 287, 290, 295, 299, 302, 305, 308, 310, 317, 319, 320, 326, 336, 338, 398, 403, 403, 406, 456, 457, 460, 461, 495, 497, 503, 503, 509, 523, 543, 549, 674, 676, 683, 687, 699, 704, 712, 716, 723, 732, 739, 748], "ζ = 3/2": [36, 53, 59, 59, 59, 66, 66, 71, 75, 76, 81, 82, 86, 88, 90, 93, 98, 102, 103, 117, 117, 118, 121, 123, 125, 125, 132, 140, 155, 163, 187, 196, 215, 223, 227, 229, 233, 235, 242, 249, 253, 254, 280, 293, 298, 300, 300, 301, 307, 310, 315, 319, 327, 328, 336, 338, 397, 401, 404, 405, 455, 457, 461, 461, 492, 493, 502, 506, 508, 533, 537, 546, 672, 680, 689, 690, 690, 707, 708, 709, 719, 735, 746, 750]}, "(ζ, ζ, 0)": {"ζ = 0": [0, 0, 0, 60, 60, 64, 64, 74, 75, 82, 82, 89, 90, 92, 92, 94, 105, 105, 112, 114, 115, 116, 116, 122, 122, 122, 132, 132, 158, 175, 183, 195, 223, 223, 228, 228, 236, 249, 249, 250, 256, 256, 279, 293, 293, 296, 300, 300, 307, 307, 318, 319, 322, 322, 327, 336, 401, 404, 404, 410, 459, 459, 461, 461, 488, 497, 502, 507, 507, 515, 534, 549, 678, 678, 688, 689, 707, 708, 708, 708, 711, 729, 729, 754], "ζ = 1/3*": [29, 49, 55, 60, 61, 63, 64, 75, 76, 78, 81, 86, 90, 90, 91, 95, 98, 99, 102, 106, 117, 117, 120, 123, 125, 126, 133, 147, 150, 167, 186, 196, 217, 227, 227, 228, 231, 239, 244, 249, 254, 255, 283, 290, 294, 297, 301, 305, 308, 312, 316, 320, 322, 327, 334, 338, 399, 401, 405, 407, 455, 457, 460, 463, 492, 497, 504, 504, 510, 529, 536, 544, 674, 680, 689, 690, 694, 695, 709, 719, 722, 731, 739, 753], "ζ = 1/2": [36, 53, 59, 59, 59, 66, 66, 71, 75, 76, 81, 82, 86, 88, 90, 93, 98, 102, 103, 117, 117, 118, 121, 123, 125, 125, 132, 140, 155, 163, 187, 196, 215, 223, 227, 229, 233, 235, 242, 249, 253, 254, 280, 293, 298, 300, 300, 301, 307, 310, 315, 319, 327, 328, 336, 338, 397, 401, 404, 405, 455, 457, 461, 461, 492, 493, 502, 506, 508, 533, 537, 546, 672, 680, 689, 690, 690, 707, 708, 709, 719, 735, 746, 750]}, "(0, 0, ζ)": {"ζ = 0": [0, 0, 0, 60, 60, 64, 74, 74, 75, 82, 82, 89, 90, 92, 92, 105, 105, 106, 112, 114, 114, 115, 116, 116, 122, 122, 122, 132, 132, 175, 183, 195, 223, 223, 228, 228, 228, 249, 249, 250, 256, 256, 279, 293, 293, 296, 300, 300, 307, 307, 318, 318, 322, 327, 332, 336, 401, 401, 404, 404, 459, 459, 461, 461, 497, 497, 502, 507, 507, 534, 534, 549, 678, 678, 688, 688, 694, 708, 708, 708, 711, 711, 729, 754], "ζ = 3/4*": [30, 30, 41, 58, 63, 63, 71, 71, 74, 82, 82, 85, 88, 88, 88, 97, 99, 99, 114, 114, 117, 117, 118, 121, 121, 129, 129, 138, 143, 159, 188, 194, 222, 222, 227, 232, 232, 234, 247, 247, 253, 253, 283, 293, 293, 303, 303, 304, 306, 306, 319, 319, 320, 325, 336, 337, 400, 400, 405, 405, 456, 456, 461, 461, 497, 497, 497, 507, 507, 522, 543, 551, 675, 675, 686, 686, 702, 702, 705, 707, 729, 729, 740, 743], "ζ = 3/2": [57, 57, 64, 64, 64, 64, 74, 74, 74, 74, 79, 79, 86, 86, 86, 86, 88, 88, 114, 114, 114, 114, 122, 122, 122, 122, 136, 136, 165, 165, 192, 192, 215, 215, 228, 228, 228, 228, 249, 249, 249, 249, 297, 297, 297, 297, 299, 299, 313, 313, 313, 313, 322, 322, 338, 338, 402, 402, 402, 402, 458, 458, 458, 458, 504, 504, 504, 504, 506, 506, 551, 551, 677, 677, 677, 677, 711, 711, 725, 725, 725, 725, 735, 735]}}, "density_of_states": {"bin_width_cm-1": 40, "percent_of_modes": [1, 11, 14, 8, 3, 7, 5, 12, 5, 1, 4, 5, 6, 3, 0, 0, 2, 8, 4]}, "mean_frequency_cm-1": 310, "mean_frequency_by_element_cm-1": {"Ba": 92, "Ir": 192, "O": 409}, "debye_temperature_of_the_mean_frequency_K": 594, "widest_gap_cm-1": 121, "branch_groups": [{"branches": 30, "range_cm-1": [0, 175], "kinetic_energy_percent": {"Ba": 60, "Ir": 24, "O": 16}}, {"branches": 2, "range_cm-1": [183, 196], "kinetic_energy_percent": {"Ir": 81, "O": 18}}, {"branches": 10, "range_cm-1": [212, 256], "kinetic_energy_percent": {"O": 90}}, {"branches": 14, "range_cm-1": [279, 339], "kinetic_energy_percent": {"O": 96}}, {"branches": 4, "range_cm-1": [397, 410], "kinetic_energy_percent": {"O": 93}}, {"branches": 4, "range_cm-1": [455, 463], "kinetic_energy_percent": {"O": 100}}, {"branches": 8, "range_cm-1": [488, 551], "kinetic_energy_percent": {"O": 94}}, {"branches": 12, "range_cm-1": [672, 755], "kinetic_energy_percent": {"O": 93}}], "zero_point_energy_meV_per_atom": 57.6, "vibrational_free_energy_meV_per_atom": {"50 K": 57, "100 K": 54, "200 K": 41, "298 K": 19, "600 K": -86, "1000 K": -281}, "vibrational_entropy_J_per_K_mol_atoms": {"50 K": 3.0, "100 K": 8.3, "200 K": 17.7, "298 K": 25.0, "600 K": 40.4, "1000 K": 52.6}, "isochoric_heat_capacity_J_per_K_mol_atoms": {"50 K": 5.3, "100 K": 10.4, "200 K": 16.7, "298 K": 20.0, "600 K": 23.4, "1000 K": 24.4}, "isochoric_specific_heat_at_298_K_J_per_g_K": 0.298, "mean_on_site_force_constant_N_per_m": {"Ba": 78, "Ir": 756, "O": 191}, "rms_displacement_along_one_axis_at_298_K_Å": {"Ba": 0.097, "Ir": 0.076, "O": 0.1}, "rms_displacement_along_one_axis_at_0_K_Å": {"Ba": 0.039, "Ir": 0.029, "O": 0.059}, "rms_displacement_by_axis_at_298_K_Å": {"Ba": {"c": 0.112, "perpendicular to c": 0.089}, "Ir": {"c": 0.087, "perpendicular to c": 0.069}, "O": {"c": 0.107, "perpendicular to c": 0.096}}}, "ground_state": {"method": "r²SCAN", "program": "dft", "energy_above_hull_meV_per_atom": 0, "magnetic_order": "antiferromagnetic"}, "notes_on_the_results": {"notes": ["The optical frequencies at Γ are without the shift of the longitudinal modes, which takes none above the highest.", "The zone's boundary is listed only where a wave doubles the cell. The softest mode there has 65% of its kinetic energy on Ir, 23% on O and 12% on Ba, and moves the atoms mostly along c.", "The forces are those of its calculated antiferromagnetic order at 0 K.", "The remaining notes are on the crystal's structure and ground state.", "Without a U, the gap in r²SCAN of a compound with moments on an open d shell can be several times too narrow."]}, "run_times": {"this_property": ["r²SCAN single point, 69 runs (spin-polarised): from 55 s (28 atoms, 128 k-points) to 7.3 min (56 atoms, 64 k-points) on 16 vCPUs, summing to 2.8 h.", "PBEsol+U single point (28 atoms, 3×3×3 k-mesh, spin-polarised): 32 s on 4 vCPUs (AMD EPYC).", "PBEsol+U single point, 2 runs (28 atoms, spin-polarised): 17 s (108 k-points) and 24 s (128 k-points) on 16 vCPUs (AMD EPYC).", "PBEsol+U relaxation (28 atoms, 50 k-points, spin-polarised, 7 steps): 22 s on 16 vCPUs (AMD EPYC).", "PBEsol+U single point with band energies, 2 runs (28 atoms, 108 k-points, spin-polarised): 24 s (bands at 6 k-points) and 39 s (bands at 50 k-points) on 16 vCPUs (AMD EPYC).", "PBEsol+U DFPT permittivity and Born charges with their ground state (28 atoms, 80 k-points, 96-point k-mesh for the field's response in a reduced basis, spin-polarised): 7.1 min on 16 vCPUs (AMD EPYC).", "phonopy, phonon spectrum and thermal properties from given force constants (28 atoms): 5 s on 4 vCPUs (AMD EPYC).", "phonopy, phonon density of states from given force constants (28 atoms): 2 s on 4 vCPUs (AMD EPYC).", "phonopy, phonon dispersion from given force constants (28 atoms): 2 s on 4 vCPUs (AMD EPYC).", "Together these used 48 vCPU-hours."]}}